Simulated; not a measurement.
{"material": "amorphous C₇₈H₂₂ at 2.063 g/cm³", "nominal_atomic_percent": {"C": 78.0, "H": 22.0}, "how_its_cells_were_made": "Learned potentials (NEPs) cooled 6 melts of about 118 atoms (starting temperature 4000 K) at 35 to 140 K/ps, at the stated density. Of several coolings of each, the amorphous one of lowest energy was annealed by the learned potential PET-MAD. The amorphous ones were 4 from NEP89. VASP, in r²SCAN+rVV10 without spin, then relaxed each glass's atoms at 0 K. Springs hindered gas molecules from forming while it was hot. The density is an input. So fast a quench leaves far more dangling bonds than a real film has, and the composition may really crystallise or unmix.", "cells": 4, "density": {"method": "It's an input.", "g_per_cm3": 2.06}, "pressure": {"method": "The static pressure at that density, in r²SCAN+rVV10 by our DFT code.", "known_error": "It was within 1.5 GPa of VASP's in 19 films. It depends on the quench, and isn't a prediction of a deposited film's stress.", "gpa": 1.8}, "thermal_conductivity": {"method": "Calculated by the harmonic theory of Allen and Feldman, in r²SCAN+rVV10 without spin, by our plane-wave PAW DFT code. That relaxed each cell's atoms again at its volume, to 0.003 eV/Å, and found its force constants by perturbation theory, at 500 eV and the k-point (¼, ¼, ¼). They were interpolated to 4×4×4 wavevectors. The long-ranged forces of the Born charges are left out in every cell, where the filled and empty levels at that k-point, which may be a defect's, lie within 0.5 eV, and the levels there are smeared by 0.05 eV. A mode's diffusivity sums its couplings to the others by the heat flux, and we gave that sum's delta function a Gaussian's standard deviation of 2.6 to 2.7 meV, which is four spacings of the lower half of the modes. The modes have Bose–Einstein statistics, and the structure is frozen at every temperature. Anharmonicity, the long free paths of sound waves, any electrons' heat and a film's interfaces are left out.", "known_error": "It failed its check, and can read far too low. For 17 films of silicon nitride, silicon and carbon at room temperature, it gave a median 0.7 of the measured value, and 0.4 to 1.0 for eight in ten. It told them apart no better than one constant does. Hydrogenated silicon came out at a third of the measured value, and a bulk diamond-like carbon at under a tenth. Three carbon films read 0.8 to 1.5 at room temperature, and 0.4 to 0.9 at 100 K.", "numerical_tests": "In tests on ten networks' cells, more k-points moved the value at 300 K by 1% or less, and the Born charges' forces by up to 3%. Twice the atoms raised silicon's by 11%. VASP's force constants, with our own sum, agreed within about 1% in one cell.", "cautions": ["Some of these results are doubtful; see the notes after them."], "at_300_k_w_per_m_k": 1.38, "its_standard_error_over_the_cells": 0.04, "by_cell_at_300_k_w_per_m_k": {"1": 1.42, "2": 1.39, "3": 1.26, "4": 1.45}, "thermal_diffusivity_at_300_k_mm2_per_s": 0.79, "by_temperature_w_per_m_k": {"100 K": 0.401, "150 K": 0.682, "200 K": 0.947, "250 K": 1.18, "300 K": 1.38, "400 K": 1.68, "500 K": 1.88, "600 K": 2.02}, "notes_on_the_results": {"cautions": ["In every cell, halving or doubling the Gaussian changes the value at 100 K by 12 to 20%."]}}, "minimum_thermal_conductivity": {"method": "Cahill and Pohl's formula, for comparison, with the speeds of sound from Voigt's averages of VASP's r²SCAN+rVV10 elastic constants. For those a learned potential proposed how the ions follow a strain.", "known_error": "For 17 films, the value at 300 K was a median 0.75 of the measured one, and 0.55 to 1.5 for eight in ten. It told them apart no better than one constant does.", "longitudinal_and_transverse_speeds_km_per_s": [11.0, 6.4], "at_300_k_w_per_m_k": 1.9, "at_high_temperature_w_per_m_k": 3.4}, "thermodynamics": {"method": "Our harmonic sums over the same r²SCAN+rVV10 modes of our DFT code, at constant volume.", "known_error": "They weren't checked against measurements. They leave out anharmonicity, expansion, the glass transition and the configurational entropy.", "heat_capacity_j_per_g_k": {"100 K": 0.155, "150 K": 0.311, "200 K": 0.486, "250 K": 0.667, "300 K": 0.846, "400 K": 1.17, "500 K": 1.44, "600 K": 1.64}, "vibrational_entropy_at_300_k_j_per_k_and_mole_of_atoms": 5.2, "zero_point_energy_mev_per_atom": 197.0}, "vibrations": {"method": "Our sums over the same harmonic r²SCAN+rVV10 modes and Allen–Feldman diffusivities of our DFT code, with the cells pooled. A participation ratio is 1 where all atoms share a mode's energy equally.", "known_error": "They weren't checked against measurements. In four cells of various glasses, VASP's wavenumbers agreed within about 5 cm⁻¹ (root mean square). So small a cell describes the lowest band poorly, and overstates a localised mode's participation ratio.", "columns": ["per cent of the modes", "their mean diffusivity in mm²/s", "per cent of the conductivity at 300 K", "their mean participation ratio at Γ"], "by_wavenumber_per_cm": {"0 to 200": [3.8, 1.557, 22.2, 0.36], "200 to 400": [10.1, 0.941, 31.0, 0.42], "400 to 600": [12.3, 0.778, 23.5, 0.45], "600 to 800": [14.6, 0.622, 15.1, 0.42], "800 to 1000": [12.2, 0.426, 5.3, 0.32], "1000 to 1200": [12.1, 0.283, 2.0, 0.29], "1200 to 1400": [15.5, 0.154, 0.7, 0.24], "1400 to 1600": [9.8, 0.089, 0.1, 0.15], "1600 to 1800": [2.3, 0.026, 0.0, 0.05], "2800 to 3000": [1.0, 0.0, 0.0, 0.01], "3000 to 3200": [4.8, 0.002, 0.0, 0.01], "3200 to 3400": [1.5, 0.0, 0.0, 0.01], "3400 to 3600": [0.1, 0.0, 0.0, 0.01]}}, "notes_on_the_results": {"remarks": ["2 of the 6 melts ended with crystallites or stacked layers, and are left out."]}, "run_times": ["r²SCAN+rVV10 relaxation, perturbation theory and Allen–Feldman sums in our DFT code, 4 runs (118 to 119 atoms): 402 to 489 s each on 16 vCPUs (AMD EPYC)."]}